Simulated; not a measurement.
{"formula": "C11H17N5O", "space_group": "P-1", "property": "spin–orbit splittings at the band edges", "method": {"name": "r²SCAN with spin–orbit coupling", "program": "dft", "known_error": "In our tests on 11 semiconductors with no atom heavier than tellurium, r²SCAN's split-off energies were typically 5% under the measured ones (in Carrier and Wei, arXiv:cond-mat/0403409), while its gaps are usually too narrow, and its spin splittings have had only one test against measurement (Sakano et al., arXiv:1205.3005)."}, "notes": ["The bands, and so the gap, were made self-consistent with spin–orbit coupling, with no atom moved.", "The crystal has an inversion, which with time reversal keeps every level twofold, so no band's spins are split.", "Coordinates of k are in the reciprocal axes of the conventional cell.", "The remaining notes are on the crystal's structure and ground state.", "In a crystal of molecules, the gap in r²SCAN+rVV10 was typically 35 to 45% narrower than by G₀W₀ in our tests."], "values": {"r²SCAN_gap_without_the_coupling_eV": 4.92, "r²SCAN_gap_with_the_coupling_eV": 4.92, "valence_top_at": "zone-boundary point k = (0.5, −0.5, 0)", "conduction_bottom_at": "zone-boundary point k = (0.5, 0, 0)", "valence_spin_splitting_meV": 0, "valence_spin_splitting_coefficient_α_eV_Å": 0, "conduction_spin_splitting_meV": 0, "conduction_spin_splitting_coefficient_α_eV_Å": 0}, "structure": {"cell": {"a": 6.45, "b": 9.136, "c": 10.406, "alpha": 65.62, "beta": 81.66, "gamma": 89.25}, "sites": [["C", "2i", 0.0016, 0.3465, 0.2216], ["C", "2i", 0.0848, 0.1987, 0.2017], ["C", "2i", 0.1472, 0.4016, 0.2981], ["C", "2i", 0.1602, 0.9938, 0.836], ["C", "2i", 0.1881, 0.1316, 0.6915], ["C", "2i", 0.2872, 0.284, 0.692], ["C", "2i", 0.3079, 0.2314, 0.1202], ["C", "2i", 0.3728, 0.4322, 0.2208], ["C", "2i", 0.4527, 0.2866, 0.1965], ["C", "2i", 0.4598, 0.8441, 0.4139], ["C", "2i", 0.4766, 0.7338, 0.3383], ["H", "2i", 0.0069, 0.5567, 0.8833], ["H", "2i", 0.0387, 0.1532, 0.6503], ["H", "2i", 0.0818, 0.0976, 0.3061], ["H", "2i", 0.0897, 0.5113, 0.3061], ["H", "2i", 0.1561, 0.6819, 0.717], ["H", "2i", 0.1412, 0.3089, 0.4071], ["H", "2i", 0.2364, 0.2948, 0.7918], ["H", "2i", 0.2375, 0.3883, 0.605], ["H", "2i", 0.3041, 0.3258, 0.0131], ["H", "2i", 0.3221, 0.0103, 0.5563], ["H", "2i", 0.3628, 0.1244, 0.1062], ["H", "2i", 0.3793, 0.5365, 0.1181], ["H", "2i", 0.3865, 0.621, 0.4054], ["H", "2i", 0.3905, 0.685, 0.8662], ["H", "2i", 0.4065, 0.7894, 0.2404], ["H", "2i", 0.4666, 0.1878, 0.2995], ["H", "2i", 0.4763, 0.4634, 0.2813], ["O", "2i", 0.2961, 0.8747, 0.4742], ["N", "2i", 0.0509, 0.8541, 0.8745], ["N", "2i", 0.0742, 0.7581, 0.0092], ["N", "2i", 0.1947, 0.8379, 0.0496], ["N", "2i", 0.2516, 0.9848, 0.9446], ["N", "2i", 0.347, 0.0949, 0.595]], "relaxed_in": "r²SCAN+rVV10", "starting_structure": "a measured one from the Crystallography Open Database"}, "ground_state": {"method": "r²SCAN+rVV10", "program": "dft", "energy_above_hull_meV_per_atom": 177, "magnetic_order": "none"}, "notes_on_the_results": {"notes": ["Without the coupling, neither edge is a threefold level that lies clear of the other bands, so no split-off energy is given."]}, "run_times": {"this_property": ["r²SCAN single point, 2 runs (68 atoms): 5 s (24 k-points) and 26 s (80 k-points) on 16 vCPUs.", "r²SCAN single point with band energies, 3 runs (68 atoms, 24 k-points): from 14 s (bands at 85 k-points) to 25 s (bands at 45 k-points) on 16 vCPUs, summing to 59 s.", "r²SCAN+SOC single point with band energies (68 atoms, 24 k-points, with a search for the band edges over many further k-points): 23 s on 16 vCPUs (AMD EPYC).", "Together these used 30 vCPU-minutes."]}}